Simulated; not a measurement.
{"formula": "Ba3Ga2Sn4", "space_group": "C2/m", "property": "band gap", "method": {"name": "HSE06, without phonons or spin–orbit coupling, but for the values that name the coupling", "program": "dft", "known_error": "In our tests HSE06 closed several narrow gaps, of up to 0.3 eV, and an optical one of 0.75 eV. A zero can also be false where the real crystal has a lower symmetry."}, "values": {"band_gap_eV": 0.0, "band_gap_with_spin_orbit_eV": 0.0}, "structure": {"cell": {"a": 13.557, "b": 4.668, "c": 9.726, "beta": 108.8}, "sites": [["Ba", "2a", 0, 0, 0], ["Ba", "4i", 0.3862, 0, 0.3223], ["Ga", "4i", 0.2923, 0, 0.657], ["Sn", "4i", 0.1139, 0, 0.3924], ["Sn", "4i", 0.294, 0, 0.9466]], "relaxed_in": "r²SCAN", "starting_structure": "a calculated one from the Alexandria database"}, "ground_state": {"method": "r²SCAN", "program": "dft", "energy_above_hull_meV_per_atom": 28, "band_gap_eV": 0.0, "band_gap_with_spin_orbit_eV": 0.0, "magnetic_order": "none"}, "notes_on_the_results": {"notes": ["The valence and conduction bands overlap, by at least 0.43 eV.", "When HSE06 is made self-consistent with spin–orbit coupling, any gap is still under 0.05 eV.", "The remaining notes are on the crystal's structure and ground state.", "Another structure of this formula, one from Alexandria in space group C2/m too but with its atoms arranged differently, lies 13 meV per atom below the crystal."]}, "run_times": {"this_property": ["HSE06 single point with band energies (9 atoms, 60 k-points, bands at 9 k-points): 27 s on 16 vCPUs (AMD EPYC).", "HSE06+SOC single point with band energies (9 atoms, 60 k-points, bands at 3 k-points): 2.0 min on 32 vCPUs (AMD EPYC).", "Together these used 73 vCPU-minutes."]}}